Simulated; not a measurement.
{"formula": "CePdAl3", "space_group": "I4mm", "property": "orbital make-up of the electronic states", "method": {"name": "r²SCAN, with Löwdin's projections of the states", "program": "our DFT code", "known_error": "In our tests on 61 crystals, our DFT code and VASP agreed within 0.05 eV on a centre and 1 point on a share nine times in ten, but another choice of orbitals often changes a share by 10 to 60% of itself, and typically moves a centre by 0.1 eV, or by 0.3 for an early metal's d and 0.7 for a metal's p."}, "notes": ["Our DFT code projects the states on free atoms' orbitals, made orthogonal by Löwdin's method, and our own script averages over energy, so counts and shares are approximate.", "A shell's centre is the mean energy of the middle 80% of its filled states, over all its element's atoms, and its marks are the means around their 10% and 90% points. Its count includes its share of the bonds, so a formally empty shell has one too.", "Energies are from the Fermi level, and states are counted down to −12 eV, or −17 for Ce 5d and Al 3p. A shell may have gaps between its marks, so its centre is a mean and needn't be a level. Weight in a distant band can pull a mark far out, and the centre too.", "Densities of states are of both spins, and are converged to about 5%, except beside narrow peaks and in dips. Those at the Fermi level are averaged over about 0.1 eV, so beside a steep edge they take in its tail.", "The rest of the states lies in shells that aren't named, such as most elements' outer s, or in no orbital, as between the atoms. Most metals' empty p shells aren't projected on, so their neighbours' counts and shares take in part of that weight.", "The d shell of Ce is wide enough to take in part of the neighbours' states, so its weight in the filled states and at the Fermi level can be too high.", "These states are calculated without spin–orbit coupling, which would split Ce 4f.", "The remaining notes are on the crystal's structure and ground state.", "r²SCAN leaves the 4f electron of trivalent Ce at the Fermi level, which can make an insulator a metal. A partly filled 4f shell has several states in r²SCAN, and a calculation can end in one that is up to 0.1 eV per atom above the lowest.", "r²SCAN can give a metal moments that are too large, or that the real one lacks, and can choose the wrong order."], "caution": "The crystal's structure or ground state is in some doubt; see the notes after the results.", "values": {"filled_shells": {"Ce 5d": {"electrons_per_atom": 2.3, "centre_eV": -2.01, "lower_mark_eV": -5.6, "upper_mark_eV": -0.3}, "Ce 4f": {"electrons_per_atom": 1.1, "centre_eV": -0.31, "lower_mark_eV": -1.4, "upper_mark_eV": -0.1}, "Pd 4d": {"electrons_per_atom": 9.3, "centre_eV": -3.79, "lower_mark_eV": -4.8, "upper_mark_eV": -2.4}, "Al 3p": {"electrons_per_atom": 2.1, "centre_eV": -2.71, "lower_mark_eV": -6.5, "upper_mark_eV": -0.5}}, "states_at_the_fermi_level_per_eV_per_atom": 0.72, "mean_states_per_eV_per_atom_in_ranges_from_the_fermi_level": {"−1.5 to 0 eV": 0.71, "−0.3 to 0 eV": 0.9, "0 to 0.3 eV": 0.51, "0 to 1.5 eV": 1.34}, "shares_at_the_fermi_level_percent": {"Ce 4f": 42, "Al 3p": 26, "Ce 5d": 23, "Pd 4d": 4, "the rest": 6}, "states_at_the_fermi_level_per_eV_per_atom_of_its_element": {"Ce 5d": 0.81, "Ce 4f": 1.49, "Pd 4d": 0.16, "Al 3p": 0.31}}, "structure": {"cell": {"a": 4.311, "c": 10.708}, "sites": [["Ce", "2a", 0, 0, 0], ["Pd", "2a", 0, 0, 0.3574], ["Al", "2a", 0, 0, 0.5865], ["Al", "4b", 0, 0.5, 0.2415]], "relaxed_in": "r²SCAN", "starting_structure": "a calculated one from the Open Quantum Materials Database"}, "ground_state": {"method": "r²SCAN", "program": "our DFT code", "energy_above_hull_meV_per_atom": 0, "magnetic_order": "antiferromagnetic", "kind_of_order_is_decided_in_this_method": false}, "notes_on_the_results": {"notes": ["Within 1.5 eV of the Fermi level the density of states, per eV and atom and averaged over about 0.1 eV, is highest (4.60) at the upper end of that range. Within 1.5 eV of the Fermi level it is lowest (0.37) at +0.35 eV.", "The remaining notes are on the crystal's structure and ground state.", "The magnetic order is undecided, since the lowest states are too close to rank with confidence."]}, "run_times": {"this_property": ["Our DFT code, r²SCAN single point with density of states (10 atoms, 405 k-points, 2,304-point k-mesh for the density of states, spin-polarised): 2.2 min on 16 vCPUs (AMD EPYC)."]}}